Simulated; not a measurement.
{"formula": "AlAm2TaO6", "space_group": "I4/m", "property": "magnetic ordering temperature, exchange couplings and magnons", "method": {"name": "r²SCAN fit to collinear orders' energies, with a classical Monte Carlo", "program": "The DFT code and UppASD 6.0.2", "known_error": "Our tests had too few crystals with such spins to give its error."}, "notes": ["The couplings are from the energies of collinear orders, with the relaxed crystal held. 14 runs were made, in cells of up to 20 atoms. The k-meshes have 72 to 144 points.", "The Curie–Weiss temperature is much rougher than an ordering temperature, and can have the wrong sign where couplings compete.", "With the same couplings, quantum spins S would have mean-field and Curie–Weiss temperatures (S + 1)/S times as large as these classical ones.", "The remaining notes are on the crystal's structure and ground state.", "Nearly all the compounds of Am from which the hull is built are copies of like elements' compounds, so a missing competing phase is likelier than usual.", "A partly filled 5f shell has several states in r²SCAN, and a calculation can end in one that is up to 0.1 eV per atom above the lowest, with another gap and another ranking of the magnetic orders. In our tests against measurement, r²SCAN bound trivalent americium too weakly, by about 0.8 eV for each Am atom, and tetravalent by 0.4. So it can make americium divalent where it really isn't.", "The ground state's moments on americium are the spins alone, without the orbital moments that spin–orbit coupling brings. In trivalent americium, the usual kind, the orbital moment cancels the spin, so americium may really have no moment.", "r²SCAN puts the filled 5f levels of americium too high and the empty ones too low, so the real gap may be much wider than r²SCAN's, as it was by 1.5 to 2 eV in our tests of three dioxides.", "The ground state's two gaps alone don't show whether spin–orbit coupling has inverted the bands.", "With spin–orbit coupling a gap in r²SCAN is usually too narrow, unless the bands are inverted, so it needn't be nearer the real one than the gap without.", "r²SCAN can choose the wrong magnetic order, or give one to a crystal that really has none."], "caution": "Some of these results are doubtful; see the notes after them.", "values": {"neel_temperature_K": null}, "structure": {"cell": {"a": 5.493, "c": 7.842}, "sites": [["Al", "2a", 0, 0, 0], ["Am", "4d", 0, 0.5, 0.25], ["Ta", "2b", 0, 0, 0.5], ["O", "4e", 0, 0, 0.2443], ["O", "8h", 0.2116, 0.2763, 0]], "relaxed_in": "r²SCAN", "starting_structure": "a guess, made by putting other elements into another crystal's structure, with its cell estimated from like compounds, by learned potentials and a fit to DFT's volumes"}, "ground_state": {"method": "r²SCAN", "program": "dft", "energy_above_hull_meV_per_atom": 0, "magnetic_order": "antiferromagnetic"}, "notes_on_the_results": {"notes": ["Because of the f moments of Am, none of the figures below is given as a value.", "They are fitted to E = −Σ J e·e over pairs of unit vectors, so a positive J favours parallel spins. There are 7 couplings, out to 7.8 Å, which take in those of longer bonds. The fit misses the energies by 0.04 meV per spin, where those energies span 20 meV per spin. The spins are Am 7.0 μB, by the orders' net moments. Spin–orbit coupling is left out, and the functional describes the f moments of Am badly, so what follows may be far from the truth.", "The chief couplings in meV, each with the first atom's number of such neighbours and how their spins lie: Am–Am +1.22 (4 at 3.88 Å, opposed), −1.33 (2 at 3.92 Å, opposed), +1.56 (4 at 5.49 Å, parallel), +1.69 (8 at 5.52 Å, parallel), −1.02 (4 at 6.75 Å, opposed), −0.03 (4 at 6.75 Å, opposed), −0.07 (4 at 7.77 Å, parallel).", "All of one atom's couplings add up to: Am +21.5 meV. In such a sum each counts as positive where it favours this order. In the model, parallel spins lie 2.0 meV per spin above this order, with the structure held.", "In the model this order is stable against every small turn, so no spiral, canting or other order lies lower.", "In a classical Monte Carlo (UppASD) it orders at 69 K, against 83 K in mean field. The Curie–Weiss temperature is +68 K for these classical spins.", "Magnons, by UppASD's linear spin-wave theory without anisotropy: their band is 8.0 meV wide, and long waves travel at 1.1 km/s in the fastest direction and 0.90 in the slowest."]}, "run_times": {"this_property": ["r²SCAN single point, 6 runs (spin-polarised): from 44 s (10 atoms, 144 k-points) to 2.0 min (20 atoms, 72 k-points) on 4 vCPUs (Intel Xeon), summing to 8.1 min.", "r²SCAN single point, 8 runs (20 atoms, spin-polarised): from 11 s (72 k-points) to 97 s (96 k-points) on 16 vCPUs, summing to 5.8 min.", "UppASD, classical Heisenberg Monte Carlo temperature scan with the model's ground state and spin waves (2 spins and 30 couplings per cell, supercells of some thousands of spins): 17 s on 16 vCPUs (Intel Xeon).", "Together these used 2.2 vCPU-hours."]}}